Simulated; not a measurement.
{"title": "Selective deposition: binding and first reactions of BuSH [butanethiol] on aminated monoclinic HfO₂(001), with 3.8 bridging NH₂ and 3.8 bridging OH per nm²", "notation": "A star marks what is bound to the surface.", "series": [{"series": "Selective deposition: BuSH [butanethiol] on each surface", "what_changes": "the surface"}, {"series": "Selective deposition: each inhibitor on aminated monoclinic HfO₂(001), with 3.8 bridging NH₂ and 3.8 bridging OH per nm²", "what_changes": "the inhibitor"}], "method": {"slab": "The slab was cut from the bulk crystal, with 4 trilayers, of which the lowest is held. NH₃ was split on it, at places that were sought with the learned potential PET-MAD and ranked in r²SCAN+rVV10. Its back has the same ending, which is held too. For this record DFT relaxed all but the 40 held atoms of the slab's 128 (Hf₃₂N₈H₂₄O₆₄), in a periodic cell of 10.18 by 10.37 Å at 90° (1.06 nm²) that is 32.5 Å high.", "dft": "Plane-wave PAW DFT, with a cutoff of 540 eV (around which the plane waves fade out), the Γ point alone, Gaussian smearing of 0.01 eV and a dipole correction. Each gas is one molecule in a box, at the same cutoff. Structures were converged on r²SCAN+rVV10's own forces, to 0.03 eV/Å unless a doubt says otherwise, by our optimiser, in which a learned potential only chooses the next point. Each energy is then a single point with a search for lower electronic states, magnetic ones included. The values in HSE06-D3(BJ), optB88-vdW, rev-vdW-DF2 and ωB97M-V are such single points on r²SCAN+rVV10's structures, and not those methods' own minima or saddles.", "search_for_poses": "Poses of the whole molecule were proposed by the learned potential PET-MAD-S 1.6.0 and another learned potential, from 240 starts and by brief heating. DFT relaxed 6 of the lowest. The bound state is the lowest that stayed whole, of those and of the reactions' own starts, and a lower one may exist.", "search_for_reactions": "The sorts of reaction were chosen by rule, from the molecule's groups and the face's sites. Each was searched with the potential PET-MAD (PET-MAD-S 1.6, learned from r²SCAN without spin), with D3(BJ) added, from many docked starts at a few sites of each kind and from the lowest poses, by climbing from half-made bonds and by driving them. A second search with a learned potential proposed further paths. DFT followed the likeliest paths of the likeliest sorts, going by their tops and by how firmly their products are held. A product is its own path's, and a lower one may lie at another site. A saddle has a negative curvature in DFT, and was followed down on both sides. No barrier was searched for between the gas, the bound state and a path's own start. A lower path, or another reaction altogether, may exist.", "warnings": "The optimiser's points go through the program's interface for dynamics, which can warn of a trajectory's energy whenever the search jumps to an unrelated structure. A real change of electronic state at a given structure shows against its single point, and is then listed as a doubt.", "states": "All of these are r²SCAN+rVV10's, unless a key names another method. An atom's number is its place in the cell, and a bonded neighbour is any atom within about 1.3 times the sum of the covalent radii, which at a saddle can be a mere contact. Energies count from the surface before the step, with any arriving gas far away. An imaginary wavenumber is from DFT's curvature along a direction that the optimiser's model gave, so its size is a lower limit. A slab's gap and edges are those of the whole thin slab at its k-points, surface states and underside included, so they aren't the material's own. Where a molecule has no bound empty level, its LUMO is a state of its box. The dipole is the whole cell's, and is positive where its positive end is on top. Lists of vibrations hold the other atoms still, and so can give a smaller imaginary one. Positions are those of the molecule and the atoms that hold it, with the vacuum along +z."}, "known_errors": ["This method's transition states missed our check against measurements: r²SCAN+rVV10 put 18 of 19, mostly of small molecules on silicon and metals, lower against the gas than experiments do, and was off by 0.38 eV on average (76% of their mean size, or 3.7 decades in a rate at 250 °C), and rev-vdW-DF2 by 0.30 eV (59%). A second check judged r²SCAN+rVV10's mean errors by pass marks that we fixed beforehand. Its measurements are mostly of small molecules, and its desorptions mostly of weakly bound ones, near 200 K. The 55 free-energy barriers to desorption from metals were 22% off, mostly too high, which passes, but is no better than guessing one value for all (rev-vdW-DF2 was 30% off, mostly too low, and misses). Without Au and Ag r²SCAN+rVV10's error is 32%, which would miss. The 31 on bare oxides and graphite were 18% off, which passes (rev-vdW-DF2 was 29% off, and misses). The 20 prefactors of desorption were 1.5 decades off, mostly too high, which only just passes, but is no better than guessing one value for all. The 16 free-energy barriers to a first reaction on metals were 26% off, mostly too low, which misses (rev-vdW-DF2 was 26% off, mostly too low, and misses). The 14 free-energy barriers to a layer's decomposition on metals were 51% off, mostly too high, which misses, and is no better than guessing one value for all (rev-vdW-DF2 was 50% off, and misses). The worst was four times too high, in a perfect layer that left its fragments no free site, and 3 more layers gave no value. The 10 chances that a precursor reacts at a collision were 4.2 decades off, too high in 8, which misses, and is no better than guessing one value for all (rev-vdW-DF2 was 4.0 decades off, too high in 8, and misses). About half of those references are our estimates from the dose that saturates a face, whereas the calculation is for its best site. The 12 chances that H₂ or CH₄ reacts at a collision with a metal were 1.6 decades off, too high in 12, which passes (rev-vdW-DF2 was 1.0 decades off, too high in 10, and passes). The 43 full layers' densities were 27% off, which misses. On metals the outcome was right for 42 of 43 molecules that react on heating, and 18 of 27 that leave whole, which misses. Another 5 of its slowest cases hadn't ended. No rate was checked for a precursor of Mo, Ru or Hf, on a native oxide, or for any precursor on a layer.", "In r²SCAN+rVV10, 39 bound states moved by 0.02 eV on average (1% of the binding), and by 0.2 eV at most. The tops of 34 fastest reactions moved by 0.11 eV (11% of the barrier): four were lower by 0.1 to 0.5 eV, and three were higher, the worst by 0.8 and 1.2 eV. Once a slower reaction's top fell by 0.5 eV, which made it the fastest. Both searches share their potentials and their rules for sites, so they can miss the same path.", "Outside the rates, energies are electronic ones, extrapolated to no smearing, with no zero-point, thermal or entropy terms and no spin–orbit coupling. They hold for this slab and coverage, and the slab's size wasn't varied for this case.", "The face is one ideal slab, without steps, defects or impurities other than any that its description names, and it carries one such molecule in each cell.", "These are calculated steps on ideal slabs, and no forecast of whether or where a film grows, even where the methods agree. A rule that we built on such steps called 22 of 50 published cases of selective deposition rightly (44%), where always saying “no selectivity” gets 25.", "The nitrided HfO₂ slab isn't in its lowest form. The values here count from the slab as it was prepared, unless they say otherwise. We didn't test whether a state has taken a lower form."], "binding": {"value": {"quantity": "adsorption energy, which is negative where it binds. With its sign turned it's the barrier to desorption, if none lies in the way of adsorption", "eV": {"r²SCAN+rVV10": -0.86, "HSE06-D3(BJ)": -0.96, "optB88-vdW": -0.87, "rev-vdW-DF2": -0.69, "ωB97M-V": -0.91}, "agreement": "The slab's 5 methods with dispersion agree on the sign, and span 0.27 eV, or 31% of r²SCAN+rVV10's value."}, "relaxed_poses_above_the_lowest_in_r²SCAN+rVV10_eV": "0.00, 0.00, 0.06, 0.06, 0.11, 0.18. These are the relaxations' own energies, before any search for a lower magnetic state.", "held_by": "1 bond between its S and the face's Hf and 1 hydrogen bond between its S and the face's H", "shortest_distances_Å": {"its S to the face's Hf": 2.99, "its S to the face's H": 2.44}, "states": {"the surface alone": {"bonded_neighbours_Å": {"Hf102": "O116 1.98, O91 2.05, O94 2.06, O106 2.14, O86 2.20, N119 2.20", "H122": "N118 1.01"}, "bader_charges_e": {"Hf102": 2.66, "H122": 0.37}, "gap_eV": {"r²SCAN+rVV10": 4.27, "HSE06-D3(BJ)": 5.37}, "band_edges_from_the_vacuum_eV": {"r²SCAN+rVV10": {"highest_filled": -6.02, "lowest_empty": -1.75}, "HSE06-D3(BJ)": {"highest_filled": -6.7, "lowest_empty": -1.33}}, "dipole_e_Å": -0.01}, "the free molecule": {"bonded_neighbours_Å": {"S133": "H143 1.34, C132 1.82"}, "bader_charges_e": {"S133": 0.0}, "homo_lumo_gap_eV": {"r²SCAN+rVV10": 5.37, "HSE06-D3(BJ)": 5.76}}, "the bound molecule": {"bonded_neighbours_Å": {"Hf102": "O116 2.00, O94 2.07, O91 2.08, O106 2.16, O86 2.23, N119 2.21, S133 2.99", "H122": "N118 1.01", "S133": "H143 1.34, C132 1.82, Hf102 2.99"}, "bader_charges_e": {"Hf102": 2.66, "H122": 0.37, "S133": -0.02, "sum over the atoms from the gas": 0.04}, "gap_eV": {"r²SCAN+rVV10": 4.26, "HSE06-D3(BJ)": 5.33}, "dipole_e_Å": 0.31}}, "vibrations": {"method": "r²SCAN+rVV10, harmonic, with imaginary wavenumbers written as negative", "moving_atoms": "C4H10S", "zero_point_energy_less_the_reactants_eV": 0.05, "wavenumbers_per_cm": [3088, 3086, 3081, 3059, 3031, 3026, 3008, 3004, 2994, 2682, 1507, 1499, 1490, 1482, 1465, 1403, 1370, 1325, 1322, 1309, 1253, 1230, 1133, 1108, 1063, 1023, 952, 909, 850, 767, 740, 709, 433, 395, 344, 272, 197, 173, 164, 114, 102, 78, 72, 53, 30]}, "positions_Å": "O86 2.71 1.28 14.64; O91 3.20 -1.23 14.93; O94 4.96 1.82 15.74; Hf102 3.75 0.24 16.31; O106 5.64 -0.77 16.61; O116 2.24 1.22 17.15; N118 2.97 3.83 17.54; N119 2.94 -1.39 17.57; H122 3.68 3.18 17.87; C129 6.38 -3.53 20.62; C130 6.56 -2.03 20.79; C131 5.53 -1.24 19.98; C132 5.82 0.25 19.97; S133 4.66 1.24 18.97; H134 5.37 -3.84 20.90; H135 6.54 -3.82 19.57; H136 7.08 -4.09 21.23; H137 7.57 -1.75 20.48; H138 6.48 -1.75 21.85; H139 5.52 -1.61 18.95; H140 4.53 -1.42 20.39; H141 6.79 0.47 19.50; H142 5.84 0.67 20.98; H143 3.52 0.89 19.60"}, "reactions": [{"sort": "condensation of its S–H with the face's N–H group", "equation": "NH₂* + BuSH → SBu* + NH₃", "reacting_bonds": {"where_the_path's_search_began": "in place of an NH₂ bonded to two Hf", "bonds_to_form": ["H143–N117", "Hf101–S133"], "bonds_to_break": ["S133–H143"], "bonds_free_to_break_or_stay": ["Hf98–N117", "Hf101–N117"]}, "outcome": "One saddle was found on the path. The product has a lower form, which a learned potential found and DFT relaxed, and the way to it wasn't calculated.", "values": [{"quantity": "barrier, from the bound molecule to the highest saddle", "eV": {"r²SCAN+rVV10": 0.46, "HSE06-D3(BJ)": 0.5, "optB88-vdW": 0.51, "rev-vdW-DF2": 0.45, "ωB97M-V": 0.69}, "agreement": "The slab's 5 methods with dispersion span 0.24 eV, or 52% of r²SCAN+rVV10's value."}, {"quantity": "energy of the highest saddle, from the reactants apart", "eV": {"r²SCAN+rVV10": -0.39, "HSE06-D3(BJ)": -0.46, "optB88-vdW": -0.36, "rev-vdW-DF2": -0.24, "ωB97M-V": -0.22}, "agreement": "The slab's 5 methods with dispersion agree on the sign, and span 0.24 eV, or 62% of r²SCAN+rVV10's value."}, {"quantity": "reaction energy with all the products on the surface, from the reactants apart", "eV": {"r²SCAN+rVV10": -0.65, "HSE06-D3(BJ)": -0.77, "optB88-vdW": -0.63, "rev-vdW-DF2": -0.48, "ωB97M-V": -0.62}, "agreement": "The slab's 5 methods with dispersion agree on the sign, and span 0.29 eV, or 45% of r²SCAN+rVV10's value."}, {"quantity": "reaction energy with the by-product in the gas, from the reactants apart", "eV": {"r²SCAN+rVV10": -0.08, "HSE06-D3(BJ)": -0.25, "optB88-vdW": -0.13, "rev-vdW-DF2": -0.01, "ωB97M-V": -0.08}, "agreement": "The slab's 5 methods with dispersion agree on the sign, and span 0.24 eV, about a value near zero."}, {"quantity": "the same, with the product in its settled form", "eV": {"r²SCAN+rVV10": -0.25, "HSE06-D3(BJ)": -0.42, "optB88-vdW": -0.29, "rev-vdW-DF2": -0.19, "ωB97M-V": -0.25}, "agreement": "The slab's 5 methods with dispersion agree on the sign, and span 0.23 eV, or 92% of r²SCAN+rVV10's value."}, {"quantity": "desorption energy of the by-product, which includes the surface's relaxation afterwards, with no barrier searched for", "eV": {"r²SCAN+rVV10": 0.56, "HSE06-D3(BJ)": 0.52, "optB88-vdW": 0.5, "rev-vdW-DF2": 0.47, "ωB97M-V": 0.54}, "agreement": "The slab's 5 methods with dispersion agree on the sign, and span 0.09 eV, or 16% of r²SCAN+rVV10's value."}], "states": [{"state": "the path's start", "is": "a minimum", "energy_eV": -0.86, "lengths_Å": {"H143–N117": 3.09, "Hf101–S133": 2.99, "S133–H143": 1.34, "Hf98–N117": 2.28, "Hf101–N117": 2.21}, "bonded_neighbours_Å": {"Hf98": "O115 2.03, O93 2.05, O106 2.17, O89 2.20, O83 2.21, O87 2.26, N117 2.28", "Hf101": "O114 2.00, O95 2.07, O89 2.08, O107 2.15, O88 2.23, N117 2.21, S133 2.99", "N117": "H121 1.01, H126 1.01, Hf101 2.21, Hf98 2.28", "S133": "H143 1.34, C132 1.82, Hf101 2.99", "H143": "S133 1.34"}, "bader_charges_e": {"Hf98": 2.69, "Hf101": 2.66, "N117": -1.32, "S133": -0.02, "H143": -0.02, "sum over the atoms from the gas": 0.04}, "gap_eV": {"r²SCAN+rVV10": 4.26, "HSE06-D3(BJ)": 5.34}, "dipole_e_Å": 0.32}, {"state": "the saddle", "is": "a saddle", "energy_eV": -0.39, "lengths_Å": {"H143–N117": 1.38, "Hf101–S133": 2.83, "Hf98–N117": 2.46, "Hf101–N117": 2.36}, "angles_deg": {"S133–H143–N117": 167, "Hf98–N117–H143": 159, "Hf101–N117–H143": 70, "H143–S133–Hf101": 54, "N117–Hf101–S133": 69}, "imaginary_wavenumber_per_cm": 817, "bonded_neighbours_Å": {"Hf98": "O115 2.02, O93 2.04, O106 2.15, O89 2.17, O83 2.19, O87 2.25, N117 2.46", "Hf101": "O114 1.99, O95 2.03, O89 2.10, O107 2.15, O88 2.24, H143 2.28, N117 2.36, S133 2.83", "N117": "H121 1.01, H126 1.02, Hf101 2.36, Hf98 2.46", "S133": "H143 1.60, C132 1.83, Hf101 2.83", "H143": "S133 1.60, Hf101 2.28"}, "bader_charges_e": {"Hf98": 2.69, "Hf101": 2.65, "N117": -1.28, "S133": -0.46, "H143": 0.32}, "gap_eV": {"r²SCAN+rVV10": 3.71, "HSE06-D3(BJ)": 4.62}, "dipole_e_Å": -0.09}, {"state": "the path's end", "is": "a minimum", "energy_eV": -0.65, "lengths_Å": {"H143–N117": 1.05, "Hf101–S133": 2.69, "Hf98–N117": 2.64, "Hf101–N117": 2.61}, "bonded_neighbours_Å": {"Hf98": "O115 2.02, O93 2.02, O106 2.13, O89 2.14, O83 2.17, O87 2.24, N117 2.64", "Hf101": "O114 1.99, O95 2.00, O89 2.13, O107 2.14, O88 2.30, N117 2.61, S133 2.69", "N117": "H121 1.01, H126 1.02, H143 1.05, Hf101 2.61, Hf98 2.64", "S133": "C132 1.83, Hf101 2.69", "H143": "N117 1.05"}, "bader_charges_e": {"Hf98": 2.7, "Hf101": 2.63, "N117": -1.23, "S133": -0.62, "H143": 0.43}, "gap_eV": {"r²SCAN+rVV10": 3.04, "HSE06-D3(BJ)": 3.91}, "dipole_e_Å": -0.17}, {"state": "the surface after the step", "is": "a minimum", "lengths_Å": {"Hf101–S133": 2.6}, "bonded_neighbours_Å": {"Hf98": "O115 1.99, O93 2.03, O106 2.15, O89 2.19, O83 2.22, O87 2.26, S133 2.89", "Hf101": "O114 1.98, O95 2.04, O89 2.05, O107 2.13, O88 2.22, S133 2.60", "S133": "C132 1.83, Hf101 2.60, Hf98 2.89"}, "bader_charges_e": {"Hf98": 2.67, "Hf101": 2.61, "S133": -0.62}, "gap_eV": {"r²SCAN+rVV10": 3.56, "HSE06-D3(BJ)": 4.46}, "band_edges_from_the_vacuum_eV": {"r²SCAN+rVV10": {"highest_filled": -5.47, "lowest_empty": -1.92}, "HSE06-D3(BJ)": {"highest_filled": -5.98, "lowest_empty": -1.52}}, "dipole_e_Å": -0.09, "other_bonds_since_the_reactants": "Hf98–S133 formed"}, {"state": "the leaving gas", "is": "a molecule of NH₃", "lengths_Å": {"H143–N117": 1.01}, "bonded_neighbours_Å": {"N117": "H121 1.01, H143 1.01, H126 1.01", "H143": "N117 1.01"}, "bader_charges_e": {"N117": -1.05, "H143": 0.35}, "homo_lumo_gap_eV": {"r²SCAN+rVV10": 6.23, "HSE06-D3(BJ)": 6.76}}, {"state": "the settled product", "bonded_neighbours_Å": {"Hf98": "O115 2.00, O93 2.02, O106 2.15, O89 2.19, O83 2.22, O87 2.28, S133 2.84", "Hf101": "O114 1.98, O95 2.04, O89 2.04, O107 2.13, O88 2.22, S133 2.60", "S133": "C132 1.82, Hf101 2.60, Hf98 2.84"}, "bader_charges_e": {"Hf98": 2.67, "Hf101": 2.61, "S133": -0.61}, "gap_eV": {"r²SCAN+rVV10": 3.67, "HSE06-D3(BJ)": 4.58}, "dipole_e_Å": -0.18}], "vibrations_at_its_top": {"method": "r²SCAN+rVV10, harmonic, with imaginary wavenumbers written as negative", "moving_atoms": "C4H12NS", "zero_point_energy_less_the_reactants_eV": -0.02, "wavenumbers_per_cm": [3557, 3465, 3089, 3080, 3070, 3042, 3021, 3021, 3007, 3000, 2992, 1550, 1508, 1499, 1494, 1485, 1482, 1417, 1401, 1367, 1329, 1319, 1314, 1302, 1237, 1229, 1116, 1080, 1063, 1022, 927, 904, 811, 784, 744, 740, 715, 543, 496, 425, 400, 349, 276, 224, 218, 194, 182, 138, 135, 103, 83, 51, 26, -807]}, "positions_Å": {"the saddle": "O83 6.00 8.64 14.02; O87 7.79 6.46 14.62; O89 8.28 9.14 14.99; O93 4.97 6.99 15.73; Hf98 6.76 7.94 15.96; Hf101 8.86 10.65 16.33; O106 5.61 9.62 16.68; O115 7.42 6.45 17.15; N117 8.03 8.99 17.79; H121 8.56 8.18 18.06; H126 7.22 9.03 18.41; C129 11.95 6.97 20.79; C130 11.91 8.49 20.83; C131 10.74 9.06 20.03; C132 10.84 10.57 19.83; S133 9.37 11.31 19.03; H134 12.08 6.62 19.76; H135 12.76 6.57 21.39; H136 11.01 6.55 21.16; H137 12.86 8.89 20.45; H138 11.84 8.84 21.87; H139 10.70 8.57 19.05; H140 9.80 8.82 20.53; H141 11.72 10.84 19.24; H142 10.94 11.07 20.80; H143 8.66 9.98 18.50", "the surface after the step": "O83 5.99 8.63 14.03; O87 7.80 6.47 14.61; O88 7.82 11.65 14.60; O89 8.27 9.13 14.99; O93 4.95 7.00 15.74; O95 10.05 12.20 15.76; Hf98 6.74 7.92 15.99; Hf101 8.88 10.61 16.26; O106 5.65 9.63 16.68; O107 10.75 9.67 16.60; O114 7.38 11.60 17.10; O115 7.34 6.38 17.11; C129 10.52 4.69 20.34; C130 10.56 6.21 20.18; C131 9.49 6.71 19.22; C132 9.54 8.22 19.05; S133 8.15 9.08 18.24; H134 10.61 4.20 19.36; H135 11.33 4.33 20.98; H136 9.58 4.37 20.78; H137 11.54 6.52 19.81; H138 10.43 6.69 21.16; H139 9.71 6.24 18.25; H140 8.50 6.38 19.52; H141 10.47 8.51 18.55; H142 9.57 8.67 20.05"}}, {"sort": "scission of its S–H bond", "equation": "BuSH → SBu* + H*, by S–H scission", "reacting_bonds": {"where_the_path's_search_began": "with the molecule's H brought to an O atom bonded to two Hf, and its S to a Hf atom bonded to one N and five O", "bonds_to_form": ["H143–O115", "S133–Hf103"], "bonds_to_break": ["S133–H143"]}, "outcome": "One saddle was found on the path. The product has a lower form, which a learned potential found and DFT relaxed, and the way to it wasn't calculated. The reaction energy is that form's.", "values": [{"quantity": "barrier, from the bound molecule to the highest saddle", "eV": {"r²SCAN+rVV10": 0.26, "HSE06-D3(BJ)": 0.25, "optB88-vdW": 0.35, "rev-vdW-DF2": 0.29, "ωB97M-V": 0.41}, "agreement": "The slab's 5 methods with dispersion span 0.16 eV, or 62% of r²SCAN+rVV10's value."}, {"quantity": "energy of the highest saddle, from the reactants apart", "eV": {"r²SCAN+rVV10": -0.6, "HSE06-D3(BJ)": -0.7, "optB88-vdW": -0.53, "rev-vdW-DF2": -0.41, "ωB97M-V": -0.5}, "agreement": "The slab's 5 methods with dispersion agree on the sign, and span 0.29 eV, or 48% of r²SCAN+rVV10's value."}, {"quantity": "reaction energy with all the products on the surface, from the reactants apart", "eV": {"r²SCAN+rVV10": -0.81, "HSE06-D3(BJ)": -0.99, "optB88-vdW": -0.71, "rev-vdW-DF2": -0.58, "ωB97M-V": -0.83}, "agreement": "The slab's 5 methods with dispersion agree on the sign, and span 0.41 eV, or 51% of r²SCAN+rVV10's value."}], "states": [{"state": "the saddle", "is": "a saddle", "energy_eV": -0.6, "lengths_Å": {"H143–O115": 1.25, "S133–Hf103": 2.88, "S133–H143": 1.63}, "angles_deg": {"S133–H143–O115": 165, "H143–S133–Hf103": 90}, "imaginary_wavenumber_per_cm": 796, "bonded_neighbours_Å": {"Hf103": "O113 1.99, O93 2.08, O90 2.13, O105 2.17, O85 2.26, N118 2.21, S133 2.88", "O115": "H143 1.25, Hf104 2.05, Hf98 2.11", "S133": "H143 1.63, C132 1.83, Hf103 2.88", "H143": "O115 1.25, S133 1.63"}, "bader_charges_e": {"Hf103": 2.65, "O115": -1.3, "S133": -0.51, "H143": 0.43, "sum over the atoms from the gas": -0.05}, "gap_eV": {"r²SCAN+rVV10": 3.91, "HSE06-D3(BJ)": 4.84}, "dipole_e_Å": 0.0}, {"state": "the settled product", "bonded_neighbours_Å": {"Hf103": "O113 2.00, O93 2.09, O90 2.14, O105 2.18, O85 2.27, N118 2.22, S133 2.75", "O115": "H143 0.99, Hf104 2.05, Hf98 2.14", "S133": "C132 1.83, Hf103 2.75", "H143": "O115 0.99"}, "bader_charges_e": {"Hf103": 2.65, "O115": -1.32, "S133": -0.66, "H143": 0.6}, "gap_eV": {"r²SCAN+rVV10": 3.42, "HSE06-D3(BJ)": 4.31}, "dipole_e_Å": -0.02}]}], "other_sorts_that_were_searched": [{"sort": "condensation of its S–H with the face's O–H group", "equation": "OH* + BuSH → SBu* + H₂O", "outcome": "The potential ranked it behind those above, so DFT didn't follow it."}], "rates": {"about": "Rates are by transition-state theory, from each named method's energies on r²SCAN+rVV10's structures, with a value for each temperature. The spread is the range of the methods' logarithms. rev-vdW-DF2 and optB88-vdW are close kin, so their agreement shows little. Gases are ideal, with their translation, rigid rotation, symmetry number and spin. Calculated vibrations are r²SCAN+rVV10's harmonic ones, of the whole molecule and of the surface's light atoms that it engages. A small imaginary one counts as real, and any under 50 cm⁻¹ is raised to that. Estimated vibrations come from a rule of ours, which turns a gas's rigid motions into soft vibrations and is fitted to calculated ones, so their prefactors are only typical ones. On 919 calculated states, most of them outside that fit, it misses the free energy's thermal part by 12% on average (about 13-fold in a rate at 280 °C), and by far more with bulky ligands, so it's shifted to match a like calculated state where there is one. Every site is taken to cover 0.2 nm², to match the calculated one, to ignore its neighbours and to trap each molecule that strikes it while it's empty. Desorption follows from that by detailed balance. “At once” marks a constant over kT/h, about 10¹³ s⁻¹, where this theory fails and no spread is given. A reaction's rate is how fast an unreacted site is converted for good, if that were its only reaction. A product can fall back until its by-product leaves, or until a further step uses it up, which is assumed to take a second. Only the time that a site spends unreacted is counted, so a rate can exceed that step's. The rate includes the wait for a molecule, so it can't exceed the collisions, and methods that all reach that limit may still differ on the barrier. Tunnelling, other conformers and a weakly bound molecule's free gliding are left out, so the spread isn't the whole error. These are single steps on an ideal face, and not rates of growth.", "celsius": [150, 250, 350, 450], "gas_pressure_Pa": 10, "log10_collisions_with_a_site_per_second": [4.4, 4.4, 4.3, 4.3], "the_whole_molecule": {"vibrations": "calculated", "entropy_of_adsorption_J_per_mol_K_at_250_C_and_1_bar": -183, "desorption": {"log10_prefactor_per_second_at_250_C": 17.7, "arrhenius_activation_energy_eV_at_250_C": {"r²SCAN+rVV10": 0.74, "rev-vdW-DF2": 0.58, "optB88-vdW": 0.76, "HSE06-D3(BJ)": 0.84, "ωB97M-V": 0.79}, "log10_rate_constant_per_second": {"r²SCAN+rVV10": [8.9, 10.6, 11.7, 12.5], "rev-vdW-DF2": [10.8, 12.2, 13.0, "at once"], "optB88-vdW": [8.7, 10.4, 11.6, 12.4], "HSE06-D3(BJ)": [7.7, 9.6, 10.9, 11.8], "ωB97M-V": [8.3, 10.1, 11.3, 12.1], "spread": [3.1, 2.6, 2.1, null]}}, "log10_share_of_sites_taken_if_it_did_not_react": {"r²SCAN+rVV10": [-4.5, -6.2, -7.4, -8.2], "rev-vdW-DF2": [-6.4, -7.8, -8.7, -9.3], "optB88-vdW": [-4.3, -6.0, -7.2, -8.1], "HSE06-D3(BJ)": [-3.3, -5.2, -6.6, -7.5], "ωB97M-V": [-3.8, -5.7, -6.9, -7.8], "spread": [3.1, 2.6, 2.1, 1.8]}}, "reactions": [{"equation": "NH₂* + BuSH → SBu* + NH₃", "vibrations": "calculated", "over_its_transition_state_from_the_bound_molecule": {"log10_prefactor_per_second_at_250_C": 12.5, "arrhenius_activation_energy_eV_at_250_C": {"r²SCAN+rVV10": 0.4, "rev-vdW-DF2": 0.39, "optB88-vdW": 0.45, "HSE06-D3(BJ)": 0.44, "ωB97M-V": 0.63}, "log10_rate_constant_per_second": {"r²SCAN+rVV10": [7.7, 8.6, 9.3, 9.7], "rev-vdW-DF2": [7.9, 8.8, 9.4, 9.8], "optB88-vdW": [7.2, 8.2, 8.9, 9.4], "HSE06-D3(BJ)": [7.3, 8.3, 9.0, 9.5], "ωB97M-V": [5.0, 6.5, 7.4, 8.1], "spread": [2.0, 1.7]}}, "log10_reverse_rate_constant_per_second": {"r²SCAN+rVV10": [10.9, 11.2, 11.4, 11.6], "rev-vdW-DF2": [11.1, 11.4, 11.6, 11.7], "optB88-vdW": [10.8, 11.1, 11.3, 11.5], "HSE06-D3(BJ)": [10.2, 10.6, 10.9, 11.1], "ωB97M-V": [9.1, 9.8, 10.2, 10.5], "spread": [2.0, 1.4, 1.2]}, "desorption_of_its_by_product": {"log10_prefactor_per_second_at_250_C": 16.3, "arrhenius_activation_energy_eV_at_250_C": {"r²SCAN+rVV10": 0.46, "rev-vdW-DF2": 0.37, "optB88-vdW": 0.39, "HSE06-D3(BJ)": 0.42, "ωB97M-V": 0.44}, "log10_rate_constant_per_second": {"r²SCAN+rVV10": [10.8, 11.8, 12.5, 13.0], "rev-vdW-DF2": [11.9, 12.7, "at once", "at once"], "optB88-vdW": [11.6, 12.5, 13.1, "at once"], "HSE06-D3(BJ)": [11.2, 12.2, 12.9, "at once"], "ωB97M-V": [11.0, 12.0, 12.7, 13.2], "spread": [1.1, 0.9, null, null]}}, "log10_chance_that_a_colliding_molecule_reacts_before_it_leaves": {"rev-vdW-DF2": [-3.0, -3.4, -3.7, -3.9], "optB88-vdW": [-2.7, -3.0], "HSE06-D3(BJ)": [-0.6, -1.4, -2.0, -2.4], "ωB97M-V": [-3.2, -3.6, -3.9, -4.0]}, "log10_rate_per_site_per_second_if_it_were_the_only_reaction": {"rev-vdW-DF2": [1.4, 1.0, 0.7, 0.5], "optB88-vdW": [1.3], "HSE06-D3(BJ)": [3.9, 3.0, 2.4, 1.9], "ωB97M-V": [1.2, 0.8, 0.5, 0.3]}}, {"equation": "BuSH → SBu* + H*, by S–H scission", "note": "By r²SCAN+rVV10 at 150 °C its product mostly falls back, so its rate rests on the assumed further step, and would be higher if that is quicker.", "vibrations": "calculated and estimated", "over_its_transition_state_from_the_bound_molecule": {"log10_prefactor_per_second_at_250_C": 12.5, "log10_rate_constant_per_second": {"r²SCAN+rVV10": [10.2, 10.6, 10.9, 11.1], "rev-vdW-DF2": [9.8, 10.3, 10.7, 10.9], "optB88-vdW": [9.1, 9.8, 10.2, 10.5], "HSE06-D3(BJ)": [10.2, 10.6, 10.9, 11.2], "ωB97M-V": [8.3, 9.1, 9.7, 10.1], "spread": [1.9, 1.2, 1.1]}}, "log10_rate_per_site_per_second_if_it_were_the_only_reaction": {"r²SCAN+rVV10": [-5.1, -6.8, -8.0, -8.8], "rev-vdW-DF2": [-7.8, -9.0, -9.8, -10.4], "optB88-vdW": [-6.3, -7.8, -8.8, -9.6], "HSE06-D3(BJ)": [-5.0, -6.5, -7.6], "ωB97M-V": [-4.8, -6.6, -7.8, -8.7]}}]}, "run_times": ["placing of the adsorbate's starts, by geometry alone: 3 s on 4 vCPUs (AMD EPYC).", "relaxations with a learned potential, and not DFT, 2 runs (143 atoms): 1 to 34 s each on one shared H100.", "anneals by molecular dynamics, and relaxations with a learned potential, and not DFT, 3 runs (139 to 143 atoms): 17 to 72 s each on one shared H100.", "search for poses with the learned potential PET-MAD-S 1.6.0 and D3 (143 atoms): 1,206 s on 16 vCPUs (Intel Xeon).", "r²SCAN+rVV10 relaxation, with the learned potential PET-MAD choosing the steps, 13 runs (128 to 143 atoms): 49 to 253 s each on 16 vCPUs (AMD EPYC, Intel Xeon).", "r²SCAN+rVV10 single point, with a search for lower electronic states, 14 runs (128 to 143 atoms): 103 to 421 s each on 16 vCPUs (AMD EPYC, Intel Xeon).", "r²SCAN+rVV10 relaxation of a molecule in the DFT code, with the learned potential PET-MAD choosing the steps, 2 runs (4 to 15 atoms): 25 to 41 s each on 8 vCPUs (AMD EPYC, Intel Xeon).", "r²SCAN+rVV10 single point of a molecule in the DFT code, with a search for lower electronic states, 2 runs (4 to 15 atoms): 36 s each on 8 vCPUs (AMD EPYC, Intel Xeon).", "search for the step's paths with the learned potential PET-MAD and D3(BJ), 3 runs (143 atoms): 4,101 to 7,109 s each on 16 vCPUs (AMD EPYC, Intel Xeon).", "first guesses at the step's saddles with the learned potential PET-MAD and D3(BJ), 3 runs (143 atoms): 368 to 494 s each on 16 vCPUs (AMD EPYC, Intel Xeon).", "searches for saddles and their ends with a learned potential, and not DFT, 9 runs (143 atoms): 22 to 479 s each on one shared H100.", "turning groups about their bonds, with no energies, 3 runs: 3 to 4 s each on 4 vCPUs (AMD EPYC).", "checks of the proposed structures with the learned potential PET-MAD and D3(BJ), 3 runs (143 atoms): 226 to 342 s each on 8 vCPUs (AMD EPYC).", "r²SCAN+rVV10 search for saddles and their ends in the DFT code, with the learned potential PET-MAD choosing the steps, 2 runs (143 atoms): 1,068 to 2,430 s each on 32 vCPUs (Intel Xeon).", "rev-vdW-DF2 single point, with a search for lower electronic states, 4 runs (128 to 143 atoms): 74 to 194 s each on 16 vCPUs (AMD EPYC, Intel Xeon).", "optB88-vdW single point, with a search for lower electronic states, 4 runs (128 to 143 atoms): 77 to 193 s each on 16 vCPUs (AMD EPYC, Intel Xeon).", "HSE06-D3(BJ) single point, with a search for lower electronic states, 4 runs (128 to 143 atoms): 498 to 2,041 s each on 16 vCPUs (AMD EPYC, Intel Xeon).", "ωB97M-V single point, with a search for lower electronic states, 4 runs (128 to 143 atoms): 1,356 to 5,454 s each on 16 vCPUs (AMD EPYC, Intel Xeon).", "rev-vdW-DF2 single point of a molecule in the DFT code, with a search for lower electronic states, 2 runs (4 to 15 atoms): 18 to 22 s each on 8 vCPUs (AMD EPYC, Intel Xeon).", "optB88-vdW single point of a molecule in the DFT code, with a search for lower electronic states, 2 runs (4 to 15 atoms): 18 to 22 s each on 8 vCPUs (AMD EPYC, Intel Xeon).", "HSE06-D3(BJ) single point of a molecule in the DFT code, with a search for lower electronic states, 2 runs (4 to 15 atoms): 18 to 21 s each on 8 vCPUs (AMD EPYC, Intel Xeon).", "ωB97M-V single point of a molecule in the DFT code, with a search for lower electronic states, 2 runs (4 to 15 atoms): 55 to 61 s each on 8 vCPUs (AMD EPYC, Intel Xeon).", "rev-vdW-DF2 single points on 3 structures in the DFT code, with a search for lower electronic states (143 atoms): 687 s on 16 vCPUs (Intel Xeon).", "optB88-vdW single points on 3 structures in the DFT code, with a search for lower electronic states (143 atoms): 189 s on 16 vCPUs (AMD EPYC).", "HSE06-D3(BJ) single points on 3 structures in the DFT code, with a search for lower electronic states (143 atoms): 6,476 s on 16 vCPUs (Intel Xeon).", "ωB97M-V single points on 3 structures in the DFT code, with a search for lower electronic states (143 atoms): 8,896 s on 16 vCPUs (Intel Xeon).", "rev-vdW-DF2 single points on 4 structures in the DFT code, with a search for lower electronic states (143 atoms): 497 s on 16 vCPUs (Intel Xeon).", "optB88-vdW single points on 4 structures in the DFT code, with a search for lower electronic states (143 atoms): 906 s on 16 vCPUs (Intel Xeon).", "HSE06-D3(BJ) single points on 4 structures in the DFT code, with a search for lower electronic states (143 atoms): 6,339 s on 16 vCPUs (Intel Xeon).", "ωB97M-V single points on 4 structures in the DFT code, with a search for lower electronic states (143 atoms): 16,050 s on 16 vCPUs (Intel Xeon).", "r²SCAN+rVV10 force constants by finite differences in the DFT code, 9 runs (128 to 143 atoms): 197 to 2,223 s each on 16 vCPUs (AMD EPYC, Intel Xeon).", "r²SCAN+rVV10 force constants by finite differences in the DFT code, 2 runs (4 to 15 atoms): 174 to 478 s each on 8 vCPUs (AMD EPYC, Intel Xeon)."]}